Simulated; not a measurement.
{"formula": "SrPdAuIn2", "space_group": "P4/nmm", "property": "optical response and colour of a metal", "method": {"name": "r²SCAN", "program": "dft", "known_error": "In our tests on 21 metals, its reflectance near 633 nm missed the measured one by 4 percentage points in the median, but by 19 to 28 in copper, TiN and AuAl₂, and in an earlier test by 38 in VN."}, "notes": ["The spectrum is that of independent particles, without local fields or spin–orbit coupling. The free electrons' damping isn't calculated, but taken as 0.1 eV. The transitions between bands are smeared by 0.1 eV, and their lifetimes, which would smooth peaks and dips, are left out.", "A reflectance is a flat surface's at normal incidence, and the colour is that of its mirror reflection in daylight. They and ε are means over polarisations. The film is free-standing and has that mean ε, and the sunlight is AM1.5G. The sphere is far smaller than the wavelength, and a value for a range is a mean over photon energy.", "r²SCAN puts the filled d bands of Au too high, so any transitions from them begin too low, in a true metal by some tenths of an eV.", "The lowest plasmon is taken as the first energy at which ε₁ rises through zero with an ε₂ under 2, or under 5 if that zero is sharp. The strongest peak of energy loss can lie far higher. Over 8 eV ε₁ often grazes zero, so the plasmon can be many eV wide, and another zero could have counted. Its energy hasn't been tested against measurement."], "structure": {"origin_choice": 2, "cell": {"a": 4.658, "c": 11.18}, "sites": [["Sr", "2c", 0.25, 0.25, 0.2391], ["Pd", "2a", 0.75, 0.25, 0], ["Au", "2c", 0.25, 0.25, 0.6423], ["In", "2b", 0.75, 0.25, 0.5], ["In", "2c", 0.25, 0.25, 0.8857]], "relaxed_in": "r²SCAN", "starting_structure": "a calculated one from the Open Quantum Materials Database"}, "values": {"unscreened_plasma_energy_of_free_electrons_eV": 4.89, "least_unscreened_plasma_energy_over_polarisations_eV": 3.65, "polarisation_of_plasmon_and_onset": "across c", "lowest_plasmon_eV": 10.77, "interband_onset_eV": null, "reflectance_percent": {"450 nm": 58, "550 nm": 70, "633 nm": 72, "650 nm": 72}, "permittivity_at_633_nm": {"ε1": -13, "ε2": 14}, "interband_ε2": {"0.5 eV": 55, "0.75 eV": 61, "1 eV": 44, "1.25 eV": 25, "1.5 eV": 21, "2 eV": 13, "3 eV": 5.5, "5 eV": 4.7}, "plasmonic_quality_−ε1/ε2_at_633_nm": 0.97, "colour_CIELAB": {"L*": 86, "a*": 0, "b*": 10, "C*": 10}, "sunlight_absorbed_by_an_opaque_piece_percent": 30, "daylight_through_a_10_nm_film_percent": 36, "width_of_hyperbolic_range_eV": 0.0, "absorption_of_a_small_sphere_in_water_um2_per_um3": {"400 to 700 nm": 29, "700 to 1350 nm": 4.3}, "mean_interband_ε2_from_800_to_2500_nm": 41}, "ground_state": {"method": "r²SCAN", "program": "dft", "energy_above_hull_meV_per_atom": 21, "magnetic_order": "none"}, "notes_on_the_results": {"notes": ["The free electrons' plasma energy is 4.89 eV (5.4 across c and 3.6 along c). The plasmon is given for light polarised across c, where the crystal conducts best. With the transitions between bands, the lowest plasmon lies at 10.77 eV, where that polarisation's ε₁ rises through zero and ε₂, with the free electrons' part, is 1.2. By axis, the lowest plasmons are: none under 8 eV across c and 7.89 eV (a zero at 0.45 eV is too damped) along c.", "Up to 8 eV, the mean ε₂ of the transitions between bands has a local peak of 6.5 at 4.4 eV. For light polarised across c, the ε₂ of the transitions between bands is already over 1 at 0.3 eV, the lowest energy that is looked at, so no onset is given. A clear window, in which it stays under 1 just above the plasmon, is looked for only where the plasmon lies under 5 eV.", "At 633 nm, by axis, ε is −12 + 16i across c and −14 + 8.3i along c. Depending on the polarisation, it reflects 69% across c and 79% along c, a contrast of 10 points.", "Between 0.5 and 5 eV, a small sphere of it in water absorbs with its most prominent peak at 3.60 eV, where its cross-section for each volume is 69 μm² per μm³ and ε is −2.3 + 4.4i for the polarisation that absorbs most. By 5 eV that cross-section has risen further, to 89. The sphere's plasmon needs ε₁ near −3.5 and a small ε₂.", "From 3.42 eV to 4.42 eV, ε₁ is negative for one polarisation and positive for another, and that is the widest of several such stretches. But to count as hyperbolic it has to be larger in size than ε₂ in both, and no such range is 0.05 eV wide. Within that stretch it comes nearest at 3.72 eV, where ε is −1.6 + 4.2i across c and 1.9 + 4.8i along c."]}, "run_times": {"this_property": ["r²SCAN single point with independent-particle optics (10 atoms, 256 k-points, 128-point k-mesh for the optics, 164 bands, k·p interpolation between the k-points): 2.2 min on 4 vCPUs (AMD EPYC)."]}}